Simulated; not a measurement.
{"formula": "Sc3GaO6", "space_group": "R-3", "property": "point defect", "of": {"defect": "interstitial Sc"}, "method": {"name": "DD-RSH-CAM supercell at one k-point, with the atoms held where r²SCAN left them after a search in PBEsol, and corrected for its size", "program": "VASP 6.6.1, with our DFT code for the band gap and the permittivities, and pydefect 0.10.1 for the correction", "known_error": "This sort of defect wasn't checked systematically, but donors' levels deeper than 0.1 eV were 0.4 eV from measured ones on average, and anion vacancies' 0.2 eV."}, "notes": ["Charges from +3 to −3 were calculated, in a supercell of 80 atoms whose images lie 10.2 Å apart. There, at one mean-value k-point, away from Γ, VASP relaxed 19 defect structures with PBEsol, and then, with r²SCAN, the best at each charge that the defect held. A relaxation stops, often at its first step in the second functional, once it is predicted to gain under 4 meV more in the first or 8 meV in the second, and that gain is counted. One that runs out of steps may have up to 50 meV left. The size correction (after Kumagai and Oba) uses a static permittivity of 12.9 to 14.4 by axis.", "Where Sc has a partly filled d or f shell, its levels are less sure, since its structures and spins are r²SCAN's, and a hybrid too can misplace such a shell.", "Each charge's spin was chosen in PBEsol, at a k-point that splits degenerate levels, so a higher one may be the true one. Only its likeliest places were calculated, so a lower one may have been missed. Only the nearest neighbours are listed, so longer bonds may be left out.", "In our tests on nine oxides of Zn, Cd or main-group metals, DD-RSH-CAM's gap was always wider than the measured one, by 0.7 eV on average. So this gap may be too wide, and levels may lie nearer one edge or both than is given.", "The remaining notes are on the crystal's structure and ground state.", "The gap in r²SCAN is typically 20 to 30% too narrow, by our tests."], "caution": "Some of these results are doubtful; see the notes after them.", "structure": {"cell": {"a": 8.773, "c": 10.228}, "sites": [["Sc", "18f", 0.0421, 0.2673, 0.2057], ["Ga", "3a", 0, 0, 0], ["Ga", "3b", 0, 0, 0.5], ["O", "18f", 0.0253, 0.2077, 0.4006], ["O", "18f", 0.0272, 0.1867, 0.8791]], "relaxed_in": "r²SCAN", "starting_structure": "a calculated one from the Alexandria database"}, "values": {"host_band_gap_eV": 7.82, "stable_charges": [3, 1, 0], "transition_levels": [{"charges": "+3/+1", "above_valence_band_eV": 4.57, "below_conduction_band_eV": 3.25}, {"charges": "+1/0", "above_valence_band_eV": 6.59, "below_conduction_band_eV": 1.24}]}, "ground_state": {"method": "r²SCAN", "program": "our DFT code", "energy_above_hull_meV_per_atom": 11, "magnetic_order": "none"}, "notes_on_the_results": {"notes": ["VASP then ran DD-RSH-CAM on seven of the defect's structures and on the perfect cell, with the atoms held. Those are the states that were stable in r²SCAN or might become so, and the hybrid hasn't tested any other charge. The valence-band top is the perfect cell's highest level, moved by r²SCAN's step from its k-point to the true top, and the gap of 7.8 eV is DD-RSH-CAM's by our DFT code. DD-RSH-CAM's share of exact exchange falls from 100% at short range to 24% at long range, which is the inverse of the crystal's electronic permittivity, and is half way between at 0.3 Å.", "As the Fermi level rises through the gap, the defect's charge goes from +3 to +1, then 0. (+3/+1) lies 4.57 eV above the valence-band top and 3.25 eV below the conduction-band bottom. It takes more than one electron at once (negative U), and there the charge +2 lies 0.35 eV higher. (+1/0) lies 6.59 eV above the valence-band top and 1.24 eV below the conduction-band bottom. No negative state was found to be stable in the gap (though the crossing (0/−2) lies only 0.18 eV inside the conduction band).", "Counting from the valence-band top, the study from r²SCAN's energies, in HSE06's gap of 6.3 eV, has (+3/+1) at 3.42 eV; (+1/0) at 5.23 eV. That puts (+3/+1) 2.84 eV and (+1/0) 1.03 eV below HSE06's conduction-band bottom. Not all of that study's levels are settled.", "At a charge of +3, it has 6 O at 2.00 to 2.17 Å. At a charge of +1, it has 6 O at 1.99 to 2.32 Å, and one Ga atom has moved 1.5 Å away from it. At a charge of 0, with one unpaired electron and 57% of the atoms' spin on three Sc, it has 6 O at 1.99 to 2.34 Å, and one Ga atom has moved 1.5 Å away from it.", "The remaining notes are on the crystal's structure and ground state.", "Learned potentials relaxed some other structures of this formula and put them higher, and DFT didn't calculate them, so one may still be lower."]}, "run_times": {"this_property": ["Our DFT code, r²SCAN DFPT permittivity and Born charges with their ground state (20 atoms, 54 k-points, further k-points of its own for the field's response): 3 s on one H100 GPU.", "Our DFT code, RPA@r²SCAN dielectric matrix at one q-point with its ground state (20 atoms, 4 k-points, 948 empty bands, 150 eV screening cutoff): 20 s on 16 vCPUs (AMD EPYC).", "Our DFT code, DD-RSH-CAM single point (20 atoms, 3×3×3 k-mesh): 47 s on 16 vCPUs (AMD EPYC).", "Our DFT code, DD-RSH-CAM's screened stand-in single point with band energies (20 atoms, 3×3×3 k-mesh, bands at 4 k-points): 1.7 min on 16 vCPUs (AMD EPYC).", "Our DFT code, r²SCAN single point (20 atoms, 54 k-points): 9 s on 4 vCPUs (Intel Xeon Platinum 8259CL).", "Our DFT code, HSE06 single point with band energies (20 atoms, 3×3×3 k-mesh, bands at 4 k-points): 95 s on 16 vCPUs (Intel Xeon).", "Our DFT code, r²SCAN single point with band energies (20 atoms, 81 k-points, bands at 4 k-points): 8 s on 4 vCPUs (Intel Xeon 6975P-C).", "Our DFT code, r²SCAN DFPT Γ-point phonons, permittivity and Born charges with their ground state (20 atoms, 54 k-points, further k-points of its own for the field's response): 75 s on 4 vCPUs (AMD EPYC 9R45).", "pydefect, finite-size charge corrections, 28 runs: 2 to 4 s each on 4 vCPUs, summing to 70 s.", "Its runs, timed or not, include those on the perfect crystal, and the semilocal search for the defect's structures."]}}